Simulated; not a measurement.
{"formula": "ZrPdAs2", "space_group": "P4/nmm", "property": "plasma frequency and Fermi velocity", "method": {"name": "r²SCAN", "program": "The DFT code and BoltzTraP2 26.3.1", "known_error": "In our tests on 28 metals, its plasma frequencies missed the measured ones by 13% in the median and were mostly too high, most of all in the magnets Fe and FeSn, at 1.7 and 2.6 times the measured."}, "notes": ["BoltzTraP2 interpolated the bands from 6250 irreducible k-points. The sums over the Fermi surface are at 300 K, without spin–orbit coupling. The plasma frequency is Drude's, unscreened. All electrons are taken to have one mean free path λ, which isn't calculated. Correlations that make electrons heavier are left out."], "values": {"plasma_frequency_eV": 4.56, "rms_fermi_velocity_1e5_m_per_s": 4.75, "resistivity_times_mean_free_path_1e-16_ohm_m2": 15.7, "lowest_plasma_frequency_eV": 3.04, "highest_plasma_frequency_eV": 5.16, "resistivity_times_mean_free_path_along_best_axis_1e-16_ohm_m2": 12.6, "resistivity_times_mean_free_path_along_worst_axis_1e-16_ohm_m2": 31.0}, "structure": {"origin_choice": 2, "cell": {"a": 3.881, "c": 9.373}, "sites": [["Zr", "2c", 0.25, 0.25, 0.2734], ["Pd", "2a", 0.75, 0.25, 0], ["As", "2b", 0.75, 0.25, 0.5], ["As", "2c", 0.25, 0.25, 0.8171]], "relaxed_in": "r²SCAN", "starting_structure": "a calculated one from the Alexandria database"}, "ground_state": {"method": "r²SCAN", "program": "dft", "energy_above_hull_meV_per_atom": 61, "magnetic_order": "none"}, "notes_on_the_results": {"notes": ["The plasma frequency is 5.16 eV in the ab plane and 3.04 along c, with a root mean square of 4.56. On their own k-mesh, these sums have 0.62 states per eV and atom at the Fermi level.", "The resistivity times λ is 12.6 × 10⁻¹⁶ Ω m² in the ab plane and 31.0 along c, with a harmonic mean of 15.7."]}, "run_times": {"this_property": ["r²SCAN single point with band energies, 2 runs (8 atoms, 294 k-points): 15 s (bands at 72 k-points) and 17 s (bands at 147 k-points) on 4 vCPUs (AMD EPYC).", "r²SCAN single point with band energies, 13 runs (8 atoms, 294 k-points): from 11 s (bands at 320 k-points) to 28 s (bands at 1,563 k-points) on 16 vCPUs (AMD EPYC), summing to 3.6 min.", "BoltzTraP2, band interpolation and Boltzmann transport, 5 runs (8 atoms, 5 bands): from 7 s (360 irreducible k-points) to 42 s (2,295 irreducible k-points) on 4 vCPUs (AMD EPYC), summing to 78 s.", "BoltzTraP2, band interpolation and Boltzmann transport (8 atoms, 5 bands, 6,250 irreducible k-points): 3.6 min on 32 vCPUs (AMD EPYC).", "Together these used 3.0 vCPU-hours."]}}